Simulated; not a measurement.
{"formula": "Ti2GaSi", "space_group": "P2_1/m", "property": "optical response and colour of a metal", "method": {"name": "r²SCAN", "program": "dft", "known_error": "In our tests on 21 metals, its reflectance near 633 nm missed the measured one by 4 percentage points in the median, but by 19 to 28 in copper, TiN and AuAl₂, and in an earlier test by 38 in VN."}, "notes": ["The spectrum is that of independent particles, without local fields or spin–orbit coupling. The free electrons' damping isn't calculated, but taken as 0.1 eV. The transitions between bands are smeared by 0.1 eV, and their lifetimes, which would smooth peaks and dips, are left out.", "A reflectance is a flat surface's at normal incidence, and the colour is that of its mirror reflection in daylight. They and ε are means over polarisations. The film is free-standing and has that mean ε, and the sunlight is AM1.5G. The sphere is far smaller than the wavelength, and a value for a range is a mean over photon energy.", "The lowest plasmon is taken as the first energy at which ε₁ rises through zero with an ε₂ under 2, or under 5 if that zero is sharp. The strongest peak of energy loss can lie far higher. Over 8 eV ε₁ often grazes zero, so the plasmon can be many eV wide, and another zero could have counted. Its energy hasn't been tested against measurement."], "values": {"unscreened_plasma_energy_of_free_electrons_eV": 3.35, "least_unscreened_plasma_energy_over_polarisations_eV": 2.58, "polarisation_of_plasmon_and_onset": "in the direction in which the crystal conducts best", "lowest_plasmon_eV": 17.51, "interband_onset_eV": null, "reflectance_percent": {"450 nm": 48, "550 nm": 51, "633 nm": 51, "650 nm": 50}, "permittivity_at_633_nm": {"ε1": 5.2, "ε2": 21}, "interband_ε2": {"0.5 eV": 30, "0.75 eV": 33, "1 eV": 28, "1.25 eV": 26, "1.5 eV": 21, "2 eV": 21, "3 eV": 13, "5 eV": 9.9}, "colour_CIELAB": {"L*": 76, "a*": 1, "b*": 3, "C*": 3}, "sunlight_absorbed_by_an_opaque_piece_percent": 47, "daylight_through_a_10_nm_film_percent": 24, "width_of_hyperbolic_range_eV": 0.0, "absorption_of_a_small_sphere_in_water_um2_per_um3": {"400 to 700 nm": 15, "700 to 1350 nm": 5.5}, "mean_interband_ε2_from_800_to_2500_nm": 28}, "structure": {"cell": {"a": 5.084, "b": 3.641, "c": 7.172, "beta": 110.37}, "sites": [["Ti", "2e", 0.1953, 0.25, 0.4236], ["Ti", "2e", 0.7255, 0.25, 0.9338], ["Ga", "2e", 0.6113, 0.25, 0.2938], ["Si", "2e", 0.1304, 0.25, 0.7936]], "relaxed_in": "r²SCAN", "starting_structure": "a calculated one from the Alexandria database"}, "ground_state": {"method": "r²SCAN", "program": "dft", "energy_above_hull_meV_per_atom": 33, "magnetic_order": "none"}, "notes_on_the_results": {"notes": ["The free electrons' plasma energy is 3.35 eV (4.3 along b, 2.9 nearly perpendicular to the bc plane and 2.6 at 4° from c). The plasmon is given for light polarised in the direction in which the crystal conducts best. That polarisation's ε₁ first rises through zero at 1.01 eV, but with an ε₂ of 20 that is too damped to count as a plasmon. The lowest zero that is sharp, or has little loss, is the plasmon at 17.51 eV.", "Up to 8 eV, the mean ε₂ of the transitions between bands has a local peak of 14 at 6.1 eV. For light polarised in the direction in which the crystal conducts best, the ε₂ of the transitions between bands is already over 1 at 0.3 eV, the lowest energy that is looked at, so no onset is given. A clear window, in which it stays under 1 just above the plasmon, is looked for only where the plasmon lies under 5 eV.", "At 633 nm, depending on the polarisation, the reflectance runs from 49 to 53%, a contrast of 3 points by the unrounded values.", "Between 0.5 and 5 eV, a small sphere of it in water absorbs with its most prominent peak at 3.72 eV, where its cross-section for each volume is 38 μm² per μm³ and ε is −0.71 + 6.8i for the polarisation that absorbs most. The sphere's plasmon needs ε₁ near −3.5 and a small ε₂.", "From 2.67 eV to 3.77 eV, ε₁ is negative for one polarisation and positive for another, and that is the widest of several such stretches. But to count as hyperbolic it has to be larger in size than ε₂ in both, and no such range is 0.05 eV wide. Within that stretch it comes nearest at 3.56 eV, where ε is −2.0 + 8.9i at 39° from c and 2.1 + 7.9i at 18° from a."]}, "run_times": {"this_property": ["r²SCAN single point with independent-particle optics (8 atoms, 480 k-points, 240-point k-mesh for the optics, 101 bands, k·p interpolation between the k-points): 69 s on 4 vCPUs (AMD EPYC)."]}}